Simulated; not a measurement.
{"formula": "KSrScBr6", "space_group": "P-31c", "property": "orbital make-up of the electronic states", "method": {"name": "r²SCAN+rVV10, with Löwdin's projections of the states", "program": "our DFT code", "known_error": "In our tests on 61 crystals, our DFT code and VASP agreed within 0.05 eV on a centre and 1 point on a share nine times in ten, but another choice of orbitals often changes a share by 10 to 60% of itself, and typically moves a centre by 0.1 eV, or by 0.3 for an early metal's d and 0.7 for a metal's p."}, "notes": ["Our DFT code projects the states on free atoms' orbitals, made orthogonal by Löwdin's method, and our own script averages over energy, so counts and shares are approximate.", "A shell's centre is the mean energy of the middle 80% of its filled states, over all its element's atoms, and its marks are the means around their 10% and 90% points. Its count includes its share of the bonds, so a formally empty shell has one too.", "Energies are from the valence-band top, and states are counted down to −17 eV. A shell may have gaps between its marks, so its centre is a mean and needn't be a level. Weight in a distant band can pull a mark far out, and the centre too.", "The shares of the highest filled and the lowest empty state are means over any states that are degenerate with them. Those within 0.3 eV can differ, since a flatter band nearby can outweigh that state.", "The rest of the states lies in shells that aren't named, such as most elements' outer s, or in no orbital, as between the atoms. Most metals' empty p shells aren't projected on, so their neighbours' counts and shares take in part of that weight.", "The empty d shell of Sr is projected on for the shares, and not for the counts.", "The d shells of Sr and Sc are wide enough to take in part of the neighbours' states, so their weight in the filled states can be too high.", "These states are calculated without spin–orbit coupling, which would split Br 4p.", "The remaining notes are on the crystal's structure and ground state.", "The gap of a halide in r²SCAN+rVV10 is typically 25 to 35% too narrow, by our tests."], "values": {"filled_shells": {"K 3p": {"electrons_per_atom": 6.0, "centre_eV": -11.73, "lower_mark_eV": -11.8, "upper_mark_eV": -11.7}, "Sc 3d": {"electrons_per_atom": 1.5, "centre_eV": null, "lower_mark_eV": null, "upper_mark_eV": -1.2}, "Br 4p": {"electrons_per_atom": 5.6, "centre_eV": -1.16, "lower_mark_eV": -2.2, "upper_mark_eV": -0.2}}, "shares_within_0.3_eV_of_the_valence_band_top_percent": {"Br 4p": 98, "Sr 4d": 1, "the rest": 1}, "shares_within_0.3_eV_of_the_conduction_band_bottom_percent": {"Sc 3d": 87, "Br 4p": 9, "Sr 4d": 1, "the rest": 3}, "shares_of_the_highest_filled_state_percent": {"Br 4p": 100}, "shares_of_the_lowest_empty_state_percent": {"Sc 3d": 87, "Br 4p": 7, "Sr 4d": 2, "the rest": 4}}, "structure": {"cell": {"a": 7.444, "c": 13.162}, "sites": [["K", "2b", 0, 0, 0], ["Sr", "2c", "1/3", "2/3", 0.25], ["Sc", "2d", "2/3", "1/3", 0.25], ["Br", "12i", 0.0381, 0.3839, 0.6315]], "relaxed_in": "r²SCAN+rVV10", "starting_structure": "a calculated one from the Alexandria database"}, "ground_state": {"method": "r²SCAN+rVV10", "program": "our DFT code", "energy_above_hull_meV_per_atom": 36, "magnetic_order": "none"}, "notes_on_the_results": {"notes": ["Part of Sc 3d lies far down, among the s bands, which pull its lower mark down to −8.3 eV, and can pull its centre too, which comes out at −1.84 eV, so neither is given as a value.", "The highest energy at which K 3p holds most of the states is −11.70 eV, and the next band begins 8.90 eV above that."]}, "run_times": {"this_property": ["Our DFT code, r²SCAN+rVV10 single point with density of states, 2 runs (18 atoms, 48 k-points, 405-point k-mesh for the density of states): 38 to 48 s each on 16 vCPUs (Intel Xeon).", "Of these, the runs added for the analysis of the shells (methods run: r²SCAN+rVV10) used 13 vCPU-minutes.", "Of these, the runs added for the analysis of the band edges (methods run: r²SCAN+rVV10) used 10 vCPU-minutes.", "A calculation may also rest on runs that weren't added for it."]}}